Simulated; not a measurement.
{"formula": "La3GaO6", "space_group": "Cmc2_1", "property": "point defect", "of": {"defect": "interstitial H"}, "method": {"name": "r²SCAN supercell at one k-point, searched from several starting structures in PBEsol, corrected for its size, and set against HSE06's band edges", "program": "VASP 6.6.1, with our DFT code for the band edges and the permittivity, and pydefect 0.10.1 for the correction", "known_error": "Hydrogen's levels were 0.07 eV from measured ones on average in eight semiconductors, though in wide gaps it came out deep where a shallow state is also seen; formation energies were 0.5 eV off for Schottky and Frenkel pairs, nearly all in halides, and a like calculation of neutral oxygen vacancies was 0.8 eV off."}, "notes": ["Charges from +1 to −1 were calculated, in a supercell of 60 atoms whose images lie 9.5 Å apart. There, at one mean-value k-point, away from Γ, VASP relaxed eleven defect structures with PBEsol, and then, with r²SCAN, the best at each charge that the defect held. A relaxation stops, often at its first step in the second functional, once it is predicted to gain under 4 meV more in the first or 8 meV in the second, and that gain is counted. One that runs out of steps may have up to 50 meV left. The size correction (after Kumagai and Oba) uses a static permittivity of 16.4 to 18.5 by axis.", "Only its likeliest places were calculated, so a lower one may have been missed. Only the nearest neighbours are listed, so longer bonds may be left out. HSE06 often makes so wide a gap too narrow, by a few tenths of an eV or, in the widest, by over 2 eV, so levels may lie further from one edge or both than is given, and one just inside the true gap may be missed. The edges' error also passes into the formation energies of charged states, and of those with a shallow or localised carrier.", "The remaining notes are on the crystal's structure and ground state.", "The gap in r²SCAN is typically 20 to 30% too narrow, by our tests."], "caution": "Some of these results are doubtful; see the notes after them.", "structure": {"cell": {"a": 9.404, "b": 11.829, "c": 5.684}, "sites": [["La", "4a", 0, 0.1053, 0], ["La", "8b", 0.1937, 0.3929, 0.0375], ["Ga", "4a", 0, 0.3085, 0.5752], ["O", "4a", 0, 0.286, 0.2537], ["O", "4a", 0, 0.4547, 0.6992], ["O", "8b", 0.1516, 0.2402, 0.7365], ["O", "8b", 0.159, 0.0114, 0.2719]], "relaxed_in": "r²SCAN", "starting_structure": "a calculated one from the Materials Project"}, "values": {"host_band_gap_eV": 5.48, "stable_charges": [1, -1], "transition_levels": [{"charges": "+1/-1", "above_valence_band_eV": 3.53, "below_conduction_band_eV": 1.95}], "formation_energy_with_fermi_level_at_valence_band_top_eV": {"+1": -2.14, "-1": 4.93}, "formation_energy_with_fermi_level_in_mid_gap_eV": 0.6, "growth_for_these_energies": {"favours_the_defect": "most", "chemical_potentials_from_elements_at_0_K_eV": {"H": -0.71}, "in_equilibrium_with": ["H₂ gas at 1000 K and 1 bar"]}}, "ground_state": {"method": "r²SCAN", "program": "our DFT code", "energy_above_hull_meV_per_atom": 0, "magnetic_order": "none"}, "notes_on_the_results": {"notes": ["Aligned by the mean electrostatic potential, HSE06's valence-band top lies 0.68 eV below r²SCAN's, and its conduction-band bottom 0.35 eV above r²SCAN's, whose gap is 4.45 eV with the supercell's settings. Unless it is said below, a deep level stays put while those edges move, so its depth changes by that edge's shift.", "The level (+1/−1) takes more than one electron at once (negative U), and there the charge 0 lies 1.11 eV higher with its electron self-trapped (and its self-interaction taken out).", "At a charge of +1, it has 1 O at 1.03 Å. At a charge of −1, it has 1 Ga at 1.73 Å and 2 La at 2.34 to 2.47 Å.", "Much of the conduction-band bottom lies on La, whose 4f levels r²SCAN misplaces, so the defect's levels are less sure than usual.", "These further numbers aren't settled. The distortion that traps the electron costs 1.92 eV, so that its light would peak at 2.72 eV.", "With the Fermi level at the valence-band top, the formation energy is 2.51 eV at a charge of 0. By these runs that charge is never stable.", "H₂ is taken as no richer than at 1000 K and 1 bar, and all else is at 0 K. Steam and hydrogen's other gaseous compounds are counted only as solids at 0 K, so in a crystal that hydrogen reduces easily the true formation energy is higher. With the Fermi level less than 2.14 eV above the valence-band top, or less than 0.55 eV below the conduction-band bottom, its energy is below zero, so it would form until it had pushed the Fermi level back."]}, "run_times": {"this_property": ["Our DFT code, r²SCAN single point (20 atoms, 32 k-points): 17 s on 4 vCPUs (AMD EPYC).", "Our DFT code, HSE06 single point with band energies (20 atoms, 16 k-points, bands at 1 k-point): 1.8 min on 16 vCPUs (AMD EPYC).", "Our DFT code, r²SCAN single point with band energies (20 atoms, 54 k-points, bands at 4 k-points): 24 s on 4 vCPUs (AMD EPYC).", "Our DFT code, r²SCAN DFPT Γ-point phonons, permittivity and Born charges with their ground state (20 atoms, 32 k-points, further k-points of its own for the field's response): 55 s on 16 vCPUs (AMD EPYC).", "pydefect, finite-size charge corrections, 17 runs: 2 to 4 s each on 4 vCPUs, summing to 41 s.", "Its runs, timed or not, include those on the perfect crystal, and any on an element, but not those behind its hull of competing phases."]}}